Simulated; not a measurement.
{"formula": "TaPt3", "space_group": "P2_1/m", "property": "relaxed structure and ground state", "method": {"name": "LDA", "program": "dft", "in_general": "The crystal is relaxed with density functional theory in a plane-wave PAW code, using LDA, the local density approximation, with spin. DFT starts from a learned potential's guess (PET-MAD or PET-OMat) where that lies near the starting structure, and from the starting structure too where the guess goes far. A few collinear magnetic orders are tried wherever a moment survives, and the relaxation keeps the starting symmetry unless such an order lowers it. All this is at 0 K, for perfectly ordered crystals, without zero-point energy, spin–orbit coupling, a Hubbard U or long-range dispersion forces.", "caveats": ["Its PAW files were made for PBE, and in tests two programs' LDA formation energies typically differed by 0.01 eV per atom, and by 0.02 in oxides."]}, "structure": {"cell": {"a": 4.84, "b": 5.505, "c": 9.22, "beta": 100.61}, "sites": [["Ta", "2e", 0.1213, 0.25, 0.3773], ["Ta", "2e", 0.2877, 0.25, 0.873], ["Pt", "2e", 0.7077, 0.25, 0.1281], ["Pt", "2e", 0.8908, 0.25, 0.6241], ["Pt", "4f", 0.2085, 0.0013, 0.123], ["Pt", "4f", 0.38, -0.0012, 0.6258]], "relaxed_in": "LDA", "starting_structure": "a measured one from the Crystallography Open Database", "before_relaxation": {"space_group": "P2_1/m", "cell": {"a": 4.869, "b": 5.537, "c": 9.267, "beta": 100.59}, "sites": [["Ta", "2e", 0.125, 0.25, 0.375], ["Ta", "2e", 0.2917, 0.25, 0.875], ["Pt", "2e", 0.7083, 0.25, 0.125], ["Pt", "2e", 0.875, 0.25, 0.625], ["Pt", "4f", 0.2083, 0, 0.125], ["Pt", "4f", 0.375, 0, 0.625]]}}, "values": {"volume_Å3_per_atom": 15.09, "density_g_per_cm3": 21.08, "formation_energy_eV_per_atom": -0.75, "band_gap_eV": 0.0, "magnetic_order": "none"}, "measured": ["Measured at an unlisted temperature: a = 4.869 Å, b = 5.537 Å, c = 9.267 Å and β = 100.59° (Transactions of the Metallurgical Society of AIME 233, 855, 1965; COD 1523695). The relaxed volume is 1.7% smaller. In the measured cell, the relaxed fractional coordinates put every atom within 0.08 Å of its measured place."], "notes_on_the_results": {"notes": ["Relaxed TaPt₃: space group P2_1/m, 16 atoms in the primitive cell, 15.09 Å³ per atom, 21.08 g/cm³", "Neighbours: Ta1 has 12 Pt at 2.71 to 2.81 Å [anticuboctahedron]. Ta2 has 12 Pt at 2.71 to 2.81 Å [cuboctahedron]. Pt1 has 8 Pt (2 at 2.75, 2 at 2.77 and 4 at 2.79 Å) and 4 Ta (2 at 2.75, 1 at 2.76 and 1 at 2.81 Å) [cuboctahedron]. Pt2 has 4 Ta (2 at 2.71 and 2 at 2.75 Å) and 8 Pt at 2.74 to 2.84 Å [anticuboctahedron]. Pt3 has 8 Pt at 2.74 to 2.83 Å and 4 Ta at 2.77 to 2.81 Å [cuboctahedron]. Pt4 has 8 Pt at 2.74 to 2.84 Å and 4 Ta (2 at 2.77 and 2 at 2.78 Å) [anticuboctahedron]. The shortest Ta–Ta distance is 3.88 Å.", "Formation energy: −0.750 eV per atom, from bcc Ta (space group Im-3m) and fcc Pt (space group Fm-3m).", "Magnetism: no moments. No lower state came from starting with parallel spins.", "Band gap (LDA): none, so it is a metal. The density of states at the Fermi level, averaged over about 0.1 eV, is 0.36 per eV per atom."]}, "run_times": {"this_calculation": ["The learned potential PET-MAD, first guess at the structure, which DFT may not use (16 atoms): 11 s on 4 vCPUs (AMD EPYC).", "LDA single point, 2 runs (16 atoms): 12 s (144 k-points, light settings) and 17 s (48 k-points, spin-polarised) on 4 vCPUs (Intel Xeon).", "LDA single point, 3 runs (16 atoms): from 7 s (144 k-points, spin-polarised, light settings) to 10 s (384 k-points) on 16 vCPUs (AMD EPYC), summing to 24 s.", "LDA relaxation, 2 runs (16 atoms): 9 s (168 k-points, 5 steps) and 16 s (384 k-points, 4 steps) on 16 vCPUs (AMD EPYC).", "LDA single point with band energies (16 atoms, 192 k-points, bands at 276 k-points): 16 s on 16 vCPUs (AMD EPYC).", "Together these used 20 vCPU-minutes."]}}